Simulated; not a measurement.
{"formula": "BaCu2Zn", "space_group": "R3m", "property": "optical response and colour of a metal", "method": {"name": "r²SCAN", "program": "dft", "known_error": "In our tests on 21 metals, its reflectance near 633 nm missed the measured one by 4 percentage points in the median, but by 19 to 28 in copper, TiN and AuAl₂, and in an earlier test by 38 in VN."}, "notes": ["The spectrum is that of independent particles, without local fields or spin–orbit coupling. The free electrons' damping isn't calculated, but taken as 0.1 eV. The transitions between bands are smeared by 0.1 eV, and their lifetimes, which would smooth peaks and dips, are left out.", "A reflectance is a flat surface's at normal incidence, and the colour is that of its mirror reflection in daylight. They and ε are means over polarisations. The film is free-standing and has that mean ε, and the sunlight is AM1.5G. The sphere is far smaller than the wavelength, and a value for a range is a mean over photon energy. The dip is the lowest clear local minimum from 390 to 750 nm, and its place is only rough.", "r²SCAN puts the filled d bands of Cu too high, so any transitions from them begin too low, in a true metal by some tenths of an eV.", "The lowest plasmon is taken as the first energy at which ε₁ rises through zero with an ε₂ under 2, or under 5 if that zero is sharp. The strongest peak of energy loss can lie far higher."], "values": {"unscreened_plasma_energy_of_free_electrons_eV": 5.0, "least_unscreened_plasma_energy_over_polarisations_eV": 3.14, "polarisation_of_plasmon_and_onset": "across c", "lowest_plasmon_eV": 7.3, "interband_onset_eV": null, "reflectance_percent": {"450 nm": 51, "550 nm": 62, "633 nm": 65, "650 nm": 65}, "permittivity_at_633_nm": {"ε1": -10, "ε2": 12}, "dip_in_reflectance": {"wavelength_nm": 740, "reflectance_percent": 62}, "interband_ε2": {"0.5 eV": 44, "0.75 eV": 47, "1 eV": 25, "1.25 eV": 20, "1.5 eV": 13, "2 eV": 11, "3 eV": 5.5, "5 eV": 4.0}, "plasmonic_quality_−ε1/ε2_at_633_nm": 0.84, "colour_CIELAB": {"L*": 82, "a*": 2, "b*": 9, "C*": 10}, "sunlight_absorbed_by_an_opaque_piece_percent": 36, "daylight_through_a_10_nm_film_percent": 43, "width_of_hyperbolic_range_eV": 0.0, "absorption_of_a_small_sphere_in_water_um2_per_um3": {"400 to 700 nm": 28, "700 to 1350 nm": 5.9}, "mean_interband_ε2_from_800_to_2500_nm": 29}, "structure": {"cell": {"a": 4.283, "c": 16.916}, "sites": [["Ba", "3a", 0, 0, 0], ["Cu", "3a", 0, 0, 0.1872], ["Cu", "3a", 0, 0, 0.503], ["Zn", "3a", 0, 0, 0.812]], "relaxed_in": "r²SCAN", "starting_structure": "a calculated one from the Alexandria database"}, "ground_state": {"method": "r²SCAN", "program": "dft", "energy_above_hull_meV_per_atom": 22, "magnetic_order": "none"}, "notes_on_the_results": {"notes": ["The free electrons' plasma energy is 5.00 eV (5.7 across c and 3.1 along c). The plasmon is given for light polarised across c, where the crystal conducts best. With the transitions between bands, the lowest plasmon lies at 7.30 eV, where that polarisation's ε₁ rises through zero and ε₂, with the free electrons' part, is 1.7. By axis, the lowest plasmons are: 7.30 eV across c and none under 8 eV (a zero at 1.42 eV is too damped) along c.", "For light polarised across c, the ε₂ of the transitions between bands is already over 1 at 0.3 eV, the lowest energy that is looked at, so no onset is given. A clear window, in which it stays under 1 just above the plasmon, is looked for only where the plasmon lies under 5 eV.", "At 633 nm, by axis, ε is −14 + 12i across c and −2.0 + 12i along c. Depending on the polarisation, it reflects 74% across c and 49% along c, a contrast of 25 points.", "Between 0.5 and 5 eV, a small sphere of it in water absorbs with its most prominent peak at 3.24 eV, where its cross-section for each volume is 67 μm² per μm³ and ε is −3.1 + 4.0i for the polarisation that absorbs most. By 5 eV that cross-section has risen further, to 120. The sphere's plasmon needs ε₁ near −3.5 and a small ε₂.", "From 2.38 eV to 3.73 eV, ε₁ is negative for one polarisation and positive for another, and that is the widest of several such stretches. But to count as hyperbolic it has to be larger in size than ε₂ in both, and no such range is 0.05 eV wide. Within that stretch it comes nearest at 2.84 eV, where ε is −5.8 + 5.4i across c and 3.5 + 6.6i along c.", "The remaining notes are on the crystal's structure and ground state.", "The crystal lies 22 meV per atom above another structure of this formula, one from Alexandria in space group R-3m."]}, "run_times": {"this_property": ["r²SCAN single point with independent-particle optics (4 atoms, 700 k-points, 175-point k-mesh for the optics, 62 bands, k·p interpolation between the k-points): 45 s on 4 vCPUs (AMD EPYC)."]}}